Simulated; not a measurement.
{"formula": "Y5Al", "space_group": "P4/mmm", "property": "surface energy and work function", "of": {"face": "(1 0 0)", "termination": "half a plane of Y2Al, with 3 Y at 1.85 Å beneath it as cut"}, "method": {"name": "r²SCAN on a slab", "program": "dft", "known_error": "In our r²SCAN tests on four faces of Fe and Ni, work functions were 0.25 to 1.0 eV too low, and Fe's mean surface energy matched measurement; other magnets' are untested."}, "notes": ["The slab was started in the crystal's magnetic order, and no other was tried at the face.", "The surface stress is rough: in our test on one face of a metal, it went from 0.8 to 1.9 N/m with the mesh and the thickness.", "The moments are sizes, for each element's outermost atoms, however deep those lie. Each is within a sphere whose radius is about 0.4 of its atom's shortest bond, so a change in that bond at the face changes the value by that alone.", "The cut leaves half of one plane on each side, and a face that ends in a whole plane can have very different values.", "The cut breaks 26.4 Y–Y (3.54 to 3.69 Å) and 8.1 Y–Al (3.17 Å) bonds per nm², for the two new faces together.", "The slab is bare and stoichiometric. A learned potential (PET-OMat) chose its cut and starting positions, from which r²SCAN relaxed it, with its middle held. A reconstruction may have been missed, and no other thickness was tried.", "The remaining notes are on the crystal's structure and ground state.", "r²SCAN can give a metal moments that are too large, or that the real one lacks, and can choose the wrong order."], "structure": {"cell": {"a": 3.691, "c": 13.343}, "sites": [["Y", "1a", 0, 0, 0], ["Y", "2g", 0, 0, 0.3657], ["Y", "2h", 0.5, 0.5, 0.1863], ["Al", "1d", 0.5, 0.5, 0.5]], "relaxed_in": "r²SCAN", "starting_structure": "a calculated one from the Alexandria database", "slab": {"atoms": 36, "thickness_A": 11.1, "surface_cell": {"a": 3.69, "b": 26.69, "gamma": 90.0}}}, "values": {"surface_energy_J_per_m2": 1.17, "work_function_eV": 3.12, "tensile_surface_stress_averaged_over_directions_N_per_m": 0.7, "outer_atoms_move_out_from_slab_middle_A": {"Y": -0.06, "Al": -0.31}, "moment_within_spheres_of_topmost_atoms_μB": {"Y": 0.03}, "their_moment_within_spheres_in_the_crystal_μB": {"Y": 0.13}}, "ground_state": {"method": "r²SCAN", "program": "dft", "energy_above_hull_meV_per_atom": 49, "magnetic_order": "antiferromagnetic"}, "notes_on_the_results": {"notes": ["Another cut of this face gives 1.16 J/m², as the mean of its two sides.", "Another cut of this face gives 1.14 J/m²."]}, "run_times": {"this_property": ["The learned potential PET-OMat, first guess at the structure, which DFT may not use (12 atoms): 10 s on 4 vCPUs (AMD EPYC).", "The learned potential PET-OMat, screening and relaxations of candidate slabs, 4 runs: from 34 s (at most 144 atoms, 1 face) to 4.3 min (at most 96 atoms, 13 faces) on 16 vCPUs, summing to 7.3 min.", "r²SCAN relaxation in a fixed cell, 9 runs (spin-polarised, cell with vacuum): from 47 s (12 atoms, 100 k-points, 4 steps) to 18 min (36 atoms, 20 k-points, 5 steps) on 16 vCPUs, summing to 64 min.", "r²SCAN single point, 10 runs (spin-polarised): from 27 s (12 atoms, 675 k-points) to 9.1 min (48 atoms, 30 k-points, cell with vacuum) on 16 vCPUs, summing to 46 min.", "Together these used 31 vCPU-hours.", "These runs were for 7 cuts of its faces together."]}}